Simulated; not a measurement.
{"formula": "KPbAsF6", "space_group": "P3", "property": "band gap", "method": {"name": "HSE06, without phonons or spin–orbit coupling, but for the values that name the coupling", "program": "dft", "known_error": "In our tests on ten halides of Tl or Pb, HSE06 without spin–orbit coupling missed the measured gap by 0.3 eV on average, either way."}, "notes": ["HSE06's band edges were sought on its k-mesh, at points where the ground state's bands lie at or near their edges, and where its own levels pointed to a narrower gap. So a place that symmetry doesn't fix is usually taken from those bands, and is only rough.", "The change that spin–orbit coupling makes to the gap is from HSE06 made self-consistent with it.", "In our tests on five halides of Tl or Pb, HSE06's gap with the coupling was 0.4 to 1.0 eV narrower than the measured one.", "Coordinates of k are in the reciprocal axes of the conventional cell."], "structure": {"cell": {"a": 6.408, "c": 3.899}, "sites": [["K", "1a", 0, 0, 0], ["Pb", "1b", "1/3", "2/3", 0.3508], ["As", "1c", "2/3", "1/3", 0.5963], ["F", "3d", 0.0657, 0.3978, 0.7495], ["F", "3d", 0.4213, 0.2909, 0.3214]], "relaxed_in": "r²SCAN+rVV10", "starting_structure": "a calculated one from the Alexandria database"}, "values": {"band_gap_eV": 5.95, "gap_type": "indirect", "valence_top_at": "A", "conduction_bottom_at": "near k = (0.33, 0.33, 0.01)", "least_direct_gap_eV": 6.68, "least_direct_gap_at": "near k = (0.25, 0.25, 0)", "band_gap_with_spin_orbit_eV": 5.52, "least_direct_gap_with_spin_orbit_eV": 6.23}, "ground_state": {"method": "r²SCAN+rVV10", "program": "dft", "energy_above_hull_meV_per_atom": 52, "band_gap_eV": 4.99, "band_gap_with_spin_orbit_eV": 4.57, "magnetic_order": "none"}, "run_times": {"this_property": ["HSE06 single point with band energies, 2 runs (9 atoms, 36 k-points): 8 s (bands at 2 k-points) and 18 s (bands at 4 k-points) on 16 vCPUs.", "HSE06+SOC single point with band energies (9 atoms, 36 k-points, bands at 2 k-points): 2.3 min on 16 vCPUs (Intel Xeon).", "Together these used 44 vCPU-minutes."]}}